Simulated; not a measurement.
{"formula": "Tl3ScPu2Se6", "space_group": "C2/m", "property": "relaxed structure and formation energy", "method": {"name": "r²SCAN+rVV10", "program": "dft", "known_error": "On compounds of Pa to Cm in our tests, with or without rVV10, it missed over 50 measured formation enthalpies by 0.07 to 0.08 eV per atom and 147 volumes by 2.2% on average."}, "notes": ["A learned potential took the relaxation's first steps, and DFT finished it. No distortion of lower symmetry was looked for, except any that an order of spins or orbitals brings, so the crystal may be unstable against one.", "The values with spin–orbit coupling rest on a further run, with no atom moved and the spins started along c. All the others leave it out. With Pa to Cm we haven't tested the coupling's effect on the formation energy against measurement, and it can differ much between functionals and between programs.", "The hull is built from a list of measured and predicted phases of these elements, in the same method. Most of those were relaxed by a learned potential and then loosely by DFT, which in a few left the potential's cell as it was.", "In our tests the cohesive energies of 22 transition metals missed by 0.4 eV per atom on average, and a compound carries its elements' errors in proportion.", "In our tests the cohesive energies of Th to Cm missed by up to 1 eV per atom.", "Without spin–orbit coupling, which lowers free atoms of Tl, Pb, Bi and Po, the cohesive energy is too high.", "The density takes Pu's mass number as 244.", "A label such as Tl1 counts that element's sites, in the structure's order.", "Our list of phases has no other structure of this formula, so none was compared.", "A partly filled 5f shell has several states in r²SCAN, and a calculation can end in one that is up to 0.1 eV per atom above the lowest, with another gap and another ranking of the magnetic orders.", "The moments on plutonium are the spins alone, without the orbital moment, which opposes the spin and is usually as large or larger. The real moments on plutonium, and their order, may be quite different, or they may vanish. With five 5f electrons plutonium's real moment is about 1 μB at most, and with six it is zero, so a larger spin here doesn't mean a larger real moment.", "Plutonium has no stable isotope, so this crystal is radioactive.", "Its gap is called direct or indirect in the zone of the magnetic cell, which is 4 times as large as the crystal's primitive cell and folds its bands. r²SCAN puts the filled 5f levels of plutonium too high and the empty ones too low, so the real gap may be much wider than r²SCAN's.", "With spin–orbit coupling a gap in r²SCAN+rVV10 is usually too narrow, so it needn't be nearer the real one than the gap without.", "r²SCAN+rVV10 can choose the wrong magnetic order, or give one to a crystal that really has none."], "caution": "Some of these results are doubtful; see the notes after them.", "structure": {"cell": {"a": 7.204, "b": 12.441, "c": 7.981, "beta": 107.4}, "sites": [["Tl", "2a", 0, 0, 0], ["Tl", "4g", 0, 0.329, 0], ["Sc", "2d", 0, 0.5, 0.5], ["Pu", "4h", 0, 0.1661, 0.5], ["Se", "4i", 0.2534, 0, 0.7077], ["Se", "8j", 0.2253, 0.3422, 0.7024]], "relaxed_in": "r²SCAN+rVV10", "before_relaxation": {"source": "a calculated one from the Alexandria database", "space_group": "C2/m", "cell": {"a": 7.198, "b": 12.449, "c": 8.081, "beta": 107.24}, "sites": [["Tl", "2a", 0, 0, 0], ["Tl", "4g", 0, 0.3302, 0], ["Sc", "2d", 0, 0.5, 0.5], ["Pu", "4h", 0, 0.1663, 0.5], ["Se", "4i", 0.2477, 0, 0.703], ["Se", "8j", 0.2264, 0.3402, 0.6995]]}}, "values": {"formation_energy_eV_per_atom": -1.408, "energy_above_hull_meV_per_atom": 6, "cohesive_energy_eV_per_atom": 4.32, "band_gap_eV": 0.86, "gap_is_direct": true, "least_direct_gap_eV": 0.86, "density_g_per_cm3": 7.88, "volume_Å3_per_atom": 28.44, "magnetic_order": "antiferromagnetic", "kind_of_order_is_decided_in_this_method": true, "net_moment_μB_per_formula_unit": 0.0, "formation_energy_with_spin_orbit_eV_per_atom": -1.359, "band_gap_with_spin_orbit_eV": 0.69, "dimensions_of_bonding": 3, "is_polar": false, "nearest_neighbours_Å": {"Sc–Se": 2.74, "Pu–Se": 2.91, "Tl–Se": 3.26}, "neighbours": {"Tl1": "6 Se (4 at 3.26 and 2 at 3.36 Å) [TlSe₆ octahedron, angles 74 to 106°]", "Tl2": "6 Se (4 at 3.26 and 2 at 3.36 Å) [TlSe₆ octahedron, angles 74 to 103°]", "Sc": "6 Se (4 at 2.74 and 2 at 2.77 Å) [ScSe₆ octahedron]", "Pu": "6 Se (4 at 2.91 and 2 at 2.92 Å) [PuSe₆ octahedron, angles 82 to 94°]", "Se1": "1 Sc at 2.77 Å, 2 Pu at 2.92 Å and 3 Tl (2 at 3.26 and 1 at 3.36 Å)", "Se2": "1 Sc at 2.74 Å, 2 Pu at 2.91 Å and 3 Tl (2 at 3.26 and 1 at 3.36 Å)"}, "lowest_mixture_of_other_formulas": [{"formula": "TlPuSe2", "space_group": "R-3m", "share_of_atoms": 0.667, "formation_energy_eV_per_atom": -1.394, "structure_is_from": "Alexandria"}, {"formula": "TlScSe2", "space_group": "R-3m", "share_of_atoms": 0.333, "formation_energy_eV_per_atom": -1.457, "structure_is_from": "the Materials Project"}], "energy_above_that_mixture_meV_per_atom": 6}, "notes_on_the_results": {"notes": ["Through its 6 Se, each Tl shares edges with 6 Tl, 2 Sc and 4 Pu, and corners with 2 Sc and 4 Pu. Through its 6 Se, Sc shares edges with 6 Tl and 6 Pu, and corners with 6 Tl. Through its 6 Se, Pu shares edges with 6 Tl, 3 Sc and 3 Pu, and corners with 6 Tl.", "The formation energy is relative to hcp Tl, hcp Sc (ferromagnetic in r²SCAN+rVV10, unlike the real metal; the moments lower that metal by about 40 meV per Sc atom), distorted δ-Pu (not its usual form, antiferromagnetic in r²SCAN+rVV10, unlike the real metal) and trigonal Se.", "In its magnetic order, a distortion shifts atoms by up to 0.02 Å, which is averaged out in the structure that is given.", "Spin–orbit coupling changes the gap by at most a third, and on average narrows the direct gaps by under a third of the least one, so the bands are taken not to be inverted by it. Its band edges weren't searched for again with spin–orbit coupling, so its gap with that may be too wide."]}, "run_times": {"relaxation_and_ground_state": ["The learned potential PET-OMat, first guess at the structure, which DFT may not use (12 atoms): 9 s on 4 vCPUs (Intel Xeon).", "r²SCAN+rVV10 single point (12 atoms, 30 k-points, spin-polarised): 3.4 min on 4 vCPUs (Intel Xeon).", "r²SCAN+rVV10 single point, 12 runs (spin-polarised): from 42 s (12 atoms, 4×4×4 k-mesh, light settings) to 5.3 min (48 atoms, 16 k-points, light settings) on 16 vCPUs, summing to 22 min.", "r²SCAN+rVV10 relaxation, 7 runs (spin-polarised): from 4.0 min (12 atoms, 108 k-points, 2 steps) to 34 min (48 atoms, 16 k-points, 6 steps) on 16 vCPUs (Intel Xeon), summing to 1.8 h.", "r²SCAN+rVV10 relaxation (24 atoms, 32 k-points, spin-polarised, 10 steps): 87 min on 32 vCPUs (Intel Xeon).", "r²SCAN+rVV10 relaxation, with its SCF unconverged (24 atoms, 32 k-points, spin-polarised): 8.2 min on 16 vCPUs (Intel Xeon).", "r²SCAN+rVV10 single point with band energies, 2 runs (48 atoms, 48 k-points, spin-polarised): 27 min (bands at 45 k-points) and 44 min (bands at 38 k-points) on 32 vCPUs (Intel Xeon).", "r²SCAN+rVV10 single point with band energies (48 atoms, 12 k-points, bands at 12 k-points, spin-polarised): 23 min on 16 vCPUs (Intel Xeon).", "r²SCAN+rVV10+SOC single point with band energies (48 atoms, 12 k-points, bands at 12 k-points): 4.1 h on 16 vCPUs (Intel Xeon).", "Together these used 193 vCPU-hours."]}}